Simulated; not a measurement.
{"formula": "Pb0.114Ge0.886Te", "space_group": "Fm-3m", "property": "random alloy", "of": {"alloy": "Pb1-xGexTe", "x": 0.886}, "method": {"name": "r²SCAN+rVV10 on a special quasirandom cell of 70 atoms, at 0 K and without the entropy of mixing; the gap is HSE06's without spin–orbit coupling, self-consistent on one k-point, plus what a dense mesh adds in the end members, and with degenerate band edges averaged", "program": "The DFT code, and icet 4.0 for the arrangement", "known_error": "We have no test on such alloys, and in our tests on seven alloys with a gap and no moments, whose interaction parameters were between 0 and 0.25 eV, those lay 0.03 eV from measured or fitted values on average, usually above."}, "notes": ["The cell holds only 4 Pb atoms, so it is a rough stand-in for a random alloy.", "The distances are means over each shared site's 6 nearest atoms in the structure that is given, and leave out any bond that the cell has formed since.", "The formation energy is relative to diamond Ge, fcc Pb and trigonal Te.", "Our list of phases has no other structure of this formula, so none was compared."], "caution": "Some of these results are doubtful; see the notes after them.", "values": {"band_gap_eV": null, "end_members_gaps_in_this_structure_eV": {"PbTe": 1.15, "GeTe": 0.42}, "mixing_energy_meV_per_atom": -8.4, "interaction_parameter_eV_per_shared_site": -0.166, "formation_energy_eV_per_atom": -0.082, "density_g_per_cm3": 6.34, "volume_Å3_per_atom": 28.23, "volume_above_vegards_law_percent": 4.4, "mean_lengths_of_the_given_structures_bonds_Å": {"Pb–Te": 3.18, "Ge–Te": 3.05}}, "structure": {"cell": {"a": 6.094}, "sites": [[{"Pb": 0.114, "Ge": 0.886}, "4a", 0, 0, 0], ["Te", "4b", 0.5, 0.5, 0.5]], "relaxed_in": "r²SCAN+rVV10", "starting_structure": "one between the relaxed PbTe and GeTe, both begun in the structure of PbTe, which is a measured one from the Crystallography Open Database"}, "ground_state": {"method": "r²SCAN+rVV10", "program": "dft", "energy_above_hull_meV_per_atom": 35}, "notes_on_the_results": {"notes": ["The cell didn't keep the structure that is given, since the atoms of one kind of site moved 0.17 Å together, so its values are those of a distorted form.", "Its gap in HSE06 has no value. Taken as they stand, this cell's levels give 1.12 eV, but that is 0.6 eV above the line between the end members' gaps, which may come from a distortion that they weren't free to make, or from so small a cell's lack of the clusters that would narrow it.", "By a learned potential, GeTe would distort in this structure and gain 23 meV per atom. Its energy and volume leave that out, while the alloy's cell was free to distort, so the mixing energy may be too low, and the departure from Vegard's law may be the distortion's.", "Among measured and predicted phases the hull is of GeTe (R-3m) and PbTe (Fm-3m), and lies 43 meV per atom below the end members in this structure, from which the mixing energy is taken.", "The structure is the supercell's average, in PbTe's symmetry, and the atoms lie up to 0.35 Å from its sites. A learned potential took the relaxation's first steps, and DFT finished it."]}, "run_times": {"this_property": ["r²SCAN+rVV10 single point, 7 runs (2 atoms): from 1 s (9×9×9 k-mesh) to 11 s (6×6×6 k-mesh, spin-polarised) on 4 vCPUs, summing to 41 s.", "r²SCAN+rVV10 relaxation, 2 runs (2 atoms): 10 s (5×5×5 k-mesh, 5 steps) and 10 s (7×7×7 k-mesh, 4 steps) on 4 vCPUs (Intel Xeon).", "r²SCAN+rVV10 relaxation (70 atoms, 2×2×2 k-mesh, 8 steps): 14 min on 16 vCPUs (AMD EPYC).", "r²SCAN+rVV10 single point with band energies, 10 runs (2 atoms): from 1 s (432 k-points, bands at 4 k-points) to 8 s (5×5×5 k-mesh, bands at 13 k-points) on 4 vCPUs, summing to 31 s.", "r²SCAN+rVV10 single point with band energies (70 atoms, 1 k-point, bands at 28 k-points): 13 min on 16 vCPUs (AMD EPYC).", "r²SCAN+rVV10+SOC single point with band energies, 4 runs (2 atoms): from 8 s (35 k-points, bands at 5 k-points) to 38 s (5×5×5 k-mesh, with a search for the band edges) on 4 vCPUs (Intel Xeon), summing to 72 s.", "r²SCAN+rVV10+SOC single point with band energies (70 atoms, 1 k-point, bands at 1 k-point): 23 min on 16 vCPUs (AMD EPYC).", "The learned potential PET-MAD, first guess at the structure, which DFT may not use (2 atoms): 9 s on 4 vCPUs (Intel Xeon).", "The learned potential PET-MAD, relaxations of the shaken end members, with the choice of their supercell (70 atoms): 26 s on 4 vCPUs (AMD EPYC).", "HSE06 single point with band energies, 4 runs (2 atoms, bands at 5 k-points): from 9 s (35 k-points) to 15 s (7×7×7 k-mesh) on 16 vCPUs, summing to 50 s.", "icet and the learned potential PET-MAD, search for a special quasirandom structure, and its relaxation to start DFT from (70 atoms): 89 s on 4 vCPUs (AMD EPYC).", "HSE06 single point with unfolded bands (70 atoms, 1 k-point, bands at 3 k-points): 27 min on 16 vCPUs (AMD EPYC).", "Together these used 21 vCPU-hours.", "Of these, the runs added for a random alloy's supercell used 21 vCPU-hours.", "Its runs, timed or not, include those on its pure end members."]}}